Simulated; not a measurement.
{"formula": "Mg2ScWO6", "space_group": "P1", "property": "effective masses", "method": {"name": "r²SCAN+U without spin–orbit coupling or phonons, as the bare bands' conductivity masses, averaged over each edge's carriers at 300 K", "program": "The DFT code and BoltzTraP2 26.3.1"}, "notes": ["A carrier's mass is the harmonic mean over directions.", "The distance to the next band is the least at one k-point, among the states within 0.1 eV of the edge.", "Spin–orbit coupling on its heavy atoms can change the masses markedly.", "The moments are held in their order, which a real crystal may have lost at 300 K. Another order, even of nearly the same energy, can halve or double a heavy mass.", "Values are capped at 50 mₑ. A heavier mass is only rough, and the interpolation's noise can make it far too light.", "These masses can depend strongly on the U, and with the same U two codes differed by a quarter in one of our tests. Real carriers in such a crystal may hop as small polarons, which are left out.", "The remaining notes are on the crystal's structure and ground state.", "The gap in r²SCAN+U may be too narrow, but a U on Mo or W can also open a gap in a crystal that is really a metal.", "The magnetic orders were compared without spin–orbit coupling, which is strong on W, and can change which is lowest.", "r²SCAN+U can choose the wrong magnetic order, or give one to a crystal that really has none.", "A U can give moments to a compound with one d electron that really has none, as it does the metal SrVO₃, and VO₂, whose ions really pair."], "caution": "Some of these results are doubtful; see the notes after them.", "structure": {"cell": {"a": 5.166, "b": 5.197, "c": 5.532, "alpha": 62.14, "beta": 62.84, "gamma": 60.59}, "sites": [["Mg", "1a", 0, 0, 0], ["Mg", "1a", 0.5027, 0.4853, 0.504], ["Sc", "1a", 0.2915, 0.2808, 0.1383], ["W", "1a", 0.7934, 0.7929, 0.6193], ["O", "1a", 0.056, 0.696, 0.818], ["O", "1a", 0.1793, 0.5836, 0.3327], ["O", "1a", 0.4081, 0.0714, 0.8177], ["O", "1a", 0.5933, 0.8849, 0.3381], ["O", "1a", 0.683, 0.4103, 0.8231], ["O", "1a", 0.8912, 0.1808, 0.3277]], "relaxed_in": "r²SCAN+U (U = 3 eV on W)", "starting_structure": "a calculated one from the Alexandria database"}, "values": {"electron_mass_mₑ": 5.7, "electron_masses_by_direction_mₑ": {"at 2° from c": 2.2, "at 8° from [1−10]": 25, "at 10° from [11−1]": 42}, "electron_density_of_states_mass_mₑ": 12, "effective_density_of_conduction_states_at_300_K_per_cm3": 1e+21, "distance_to_the_next_conduction_band_of_its_spin_eV": 0.08, "hole_mass_mₑ": 7.9, "hole_masses_by_direction_mₑ": {"at 10° from [11−1]": 3.9, "at 25° from [1−1−1]": 9.1, "at 18° from [101]": "over 50"}, "hole_density_of_states_mass_mₑ": 8.9, "effective_density_of_valence_states_at_300_K_per_cm3": 6.7e+20, "distance_to_the_next_valence_band_of_its_spin_eV": 2.31}, "ground_state": {"method": "r²SCAN+U", "program": "dft", "energy_above_hull_meV_per_atom": 57, "magnetic_order": "antiferromagnetic"}, "notes_on_the_results": {"notes": ["Holes: 3.92 mₑ at 10° from [11−1], 9.13 at 25° from [1−1−1] and 62 at 18° from [101], with a harmonic mean of 7.88. Their density-of-states mass, with all bands and valleys, is 8.93 mₑ. At the edge's own wavevector, the next band of its spin lies 2.51 eV lower. Among the states within 0.1 eV of the edge, that vertical distance falls to about 2.31 eV.", "The magnetic cell is twice as large as the crystal's primitive cell. That folds the bands, so the next band can be the same one, brought from another wavevector.", "The remaining notes are on the crystal's structure and ground state.", "The lowest calculated mixture of competing phases rests on the fitted energy of W, with which that metal's compounds are usually off by 0.1 eV for each of its atoms, and seldom by over 0.3. Alloys and other metal-rich compounds of W are left out in r²SCAN+U, and one of them might lower the mixture."], "on_the_method": {"known_error": "We have no test on magnets or on bands as narrow as its electrons' and holes', whose masses depend strongly on the functional and the U, and whose real carriers often hop as small polarons."}}, "run_times": {"this_property": ["r²SCAN+U single point with band energies, 5 runs (20 atoms, 196 k-points, spin-polarised): from 58 s (bands at 122 k-points) to 2.0 min (bands at 320 k-points) on 16 vCPUs (AMD EPYC), summing to 7.5 min.", "BoltzTraP2, band interpolation and Boltzmann transport (20 atoms, 8 bands, 654 irreducible k-points): 10 s on 4 vCPUs (Intel Xeon).", "Together these used 2.0 vCPU-hours."]}}